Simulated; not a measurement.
{"formula": "Ba3(BO3)As", "space_group": "P6_3/mmc", "property": "point defect", "of": {"defect": "Sm on Ba's site", "site": ["Ba", "2b", 0, 0, 0.25]}, "method": {"name": "HSE06 supercell at one k-point, with the atoms held where r²SCAN left them after a search in PBEsol, and corrected for its size, with the 4f electrons of Sm held in the core, as many as Sm³⁺ has", "program": "VASP 6.6.1, with our DFT code for the band gap and the permittivities, and pydefect 0.10.1 for the correction", "known_error": "This sort of defect wasn't checked systematically, but donors' levels deeper than 0.1 eV were 0.3 eV from measured ones on average, and anion vacancies' 0.5 eV; any level at which the 4f shell of Sm gains or loses an electron is missing, and so is any charge that needs one."}, "notes": ["The remaining notes are on the crystal's structure and ground state.", "The gap in r²SCAN is typically 20 to 30% too narrow, by our tests."], "caution": "Some of these results are doubtful; see the notes after them.", "values": {"host_band_gap_eV": 2.29, "stable_charges": [1, 0], "transition_levels": [{"charges": "+1/0", "above_valence_band_eV": null, "below_conduction_band_eV": null}]}, "structure": {"cell": {"a": 5.534, "c": 13.914}, "sites": [["Ba", "2b", 0, 0, 0.25], ["Ba", "4f", "1/3", "2/3", 0.6021], ["B", "2c", "1/3", "2/3", 0.25], ["As", "2a", 0, 0, 0], ["O", "6h", 0.4782, 0.9564, 0.25]], "relaxed_in": "r²SCAN", "starting_structure": "a measured one from the Crystallography Open Database"}, "ground_state": {"method": "r²SCAN", "program": "our DFT code", "energy_above_hull_meV_per_atom": 0, "magnetic_order": "none"}, "notes_on_the_results": {"notes": ["Charges from +1 to −1 were calculated, in a supercell of 48 atoms whose images lie 9.6 Å apart. There, at one mean-value k-point, away from Γ, VASP relaxed ten defect structures with PBEsol, and then, with r²SCAN, the best at each charge that the defect held. A relaxation stops, often at its first step in the second functional, once it is predicted to gain under 4 meV more in the first or 8 meV in the second, and that gain is counted. One that runs out of steps may have up to 50 meV left. The size correction (after Kumagai and Oba) uses a static permittivity of 13.6 to 15.2 by axis. Of two sites it is on the one that is lowest at a charge of +1, by 0.45 eV in PBEsol. Its other charges were started only there, and on another site its levels may differ.", "VASP then ran HSE06 on three of the defect's structures and on the perfect cell, with the atoms held. Those are the states that were stable in r²SCAN or might become so, and the hybrid hasn't tested any other charge. The valence-band top is the perfect cell's highest level, moved by r²SCAN's step from its k-point to the true top, and the gap of 2.3 eV is HSE06's by our DFT code.", "A carrier is widely spread in the hybrid. In so small a cell its exchange with itself and the size correction then make its level too deep, so that isn't settled.", "As the Fermi level rises through the gap, the defect's charge goes from +1 to 0. (+1/0) isn't settled, and came out 2.22 eV above the valence-band top and 0.07 eV below the conduction-band bottom. No negative state was found to be stable in the gap (though the crossing (0/−1) lies only 0.13 eV inside the conduction band).", "Counting from the valence-band top, the study from r²SCAN's energies, in the same gap, has (+1/0) shallow, about 0.064 eV from the conduction-band bottom by a hydrogen-like model.", "At a charge of +1, it has 6 O at 2.57 to 2.60 Å, 3 B at 3.04 Å and 2 As at 3.24 Å, where Ba had 6 O at 2.77 Å, 3 B at 3.19 Å and 2 As at 3.48 Å. At a charge of 0, with one unpaired electron, it has 6 O at 2.58 to 2.62 Å, 3 B at 3.04 to 3.07 Å and 2 As at 3.25 to 3.28 Å, where Ba had 6 O at 2.77 Å, 3 B at 3.19 Å and 2 As at 3.48 Å.", "At a charge of 0 a carrier has a wide orbital, which in so small a cell gains up to 0.12 eV too much by exchange with itself, so it may be bound that much less.", "The 4f electrons of Sm are held in the core, so any band edge, level or trapping that they would bring is left out. At a charge of −1 the extra electrons spread widely from each of the search's usual starting structures that settled in PBEsol, whose conduction band lies too low. So four distorted starting structures were relaxed again at a k-point where that band lies 0.15 eV higher. None gave a settled structure with those electrons localised in the gap. A DX centre isn't ruled out.", "Places off the site weren't searched at a charge of +1, and so small an ion may lie lower at one. Only the nearest neighbours are listed, so longer bonds may be left out."]}, "run_times": {"this_property": ["Our DFT code, r²SCAN single point (16 atoms, 32 k-points): 8 s on 4 vCPUs (AMD EPYC).", "Our DFT code, HSE06 single point with band energies (16 atoms, 32 k-points, bands at 1 k-point): 52 s on 16 vCPUs (AMD EPYC).", "Our DFT code, r²SCAN single point with band energies (16 atoms, 81 k-points, bands at 4 k-points): 14 s on 4 vCPUs (AMD EPYC).", "Our DFT code, r²SCAN DFPT Γ-point phonons, permittivity and Born charges with their ground state (16 atoms, 50 k-points, further k-points of its own for the field's response): 59 s on 16 vCPUs (AMD EPYC).", "pydefect, finite-size charge corrections, 14 runs: 2 to 3 s each on 4 vCPUs, summing to 29 s.", "Its runs, timed or not, include those on the perfect crystal, and the semilocal search for the defect's structures."]}}